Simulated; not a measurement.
{"property": "XPS core-level shifts at a defect", "host": "zinc-blende GaAs", "formula": "GaAs", "space_group": "F-43m", "defect": "Be on a site of Ga next to a vacancy of As", "symbol": "Be_Ga–v_As(+2)", "charge": 2, "series": ["Core-level shifts of Be in zinc-blende GaAs", "Core-level shifts of the host's atoms around a guest on a site of Ga next to a vacancy of As in zinc-blende GaAs"], "method": "Every value is calculated by DFT, and not measured, in the plane-wave PAW program VASP 6.6.1. The cell has 216 sites, on a lattice from r²SCAN in our DFT code, with one mean-value k-point, a cutoff of 410 eV, a finer grid for the density than usual and the PAW files As_GW, Be_GW and Ga_GW. The Ga that gets a hole has Ga_d_GW instead, whose d shell is in the valence, both with the hole and without, but not in the relaxation or the table of atoms. The start is the lowest state of this charge in an earlier search of many sites, shapes and spins, in r²SCAN and HSE06. Its relaxation is in the meta-GGA r²SCAN, as a closed shell. That state's bonds, charges and core levels are used to choose at most three atoms, within 5.5 Å of the defect. On that structure, r²SCAN, the screened hybrid HSE06 and the GGA PBEsol give each one's binding energy as the difference of two total energies (ΔSCF), without and with a whole core hole. Its electron leaves the cell, the valence electrons relax, and the atoms and the other core electrons are held. The hole has no spin, and there is no spin–orbit coupling. Such an energy holds a constant of the PAW file, so only its shift is given, from a reference in the same supercell. Our own code aligns each cell with the perfect one by its far atoms' core levels, and takes out the potential of a charged defect's images, as Kumagai and Oba's point charges (Phys. Rev. B 89, 195205) in the crystal's calculated static permittivity. Bader charges are from critic2, with the smooth valence density summed in the whole density's basins, so they can differ from all-electron ones. The warm-ups start from neutral atoms' density, which in a charged cell draws a harmless warning from VASP's mixer (BRMIX).", "definitions": "A positive shift is to a higher binding energy. It's that between two peaks of one sample, with one Fermi level, in the limit of few defects. A defect that moves the Fermi level also moves all the peaks together, which isn't counted. A charged defect's own potential is counted, with no screening by free carriers or by a nearby defect of the other sign. The initial-state part is from the Kohn–Sham core level in the ground state, and the screening part is the rest, which is negative where the electrons screen the hole better than at the reference. The final state is the one that an SCF with a closed shell reached, and there are no satellites, widths or intensities. Few atoms lie beside a dilute defect, so a shift doesn't show that its peak could be seen. A small v is a vacancy.", "lab_check": "This method missed its lab check, whose mark was a mean miss of 25%. On 36 shifts of a host's atom with one or two known bonds changed, r²SCAN's mean miss was 0.63 eV, or 56% of the measured shifts' mean size (59% in HSE06 and 52% in PBEsol). Of the 34 that were measured at 0.3 eV or more, it gave 33 the right sign and 1 almost no shift, but it gave the smaller shift of Si–H in silicon the wrong sign. All are lines of O, C, Si, Ge or As, so no metal's line was checked, and none was measured at a lone defect in a bulk crystal. They are of the same bond at a surface, at an interface or in a film, where its strain, screening and charge differ. Our shift was too large in 13 of the 14 where our defect was charged (mostly O–H), and too small in 15 of the 22 where it was neutral. On 6 shifts between two forms of a guest, mostly in heavily doped or implanted samples, r²SCAN's mean miss was 2.55 eV (89%), with every sign right. Most of that miss is from two shifts in SiO₂ between forms of opposite charge, which it made about 2.5 times too large.", "known_error": "In our tests in r²SCAN, a cell about twice as large moved 35 shifts at 16 charged defects by a mean 0.02 eV (1.5% of their mean size) and at most 0.08, and 12 shifts at 6 neutral ones by a mean 0.04 eV (6%) and at most 0.15, at a deep defect in silicon. A cutoff of 600 eV with harder PAW files for the light elements moved 20 shifts by a mean 0.01 eV (0.7%). Like atoms' core levels in the perfect cells differ by up to 0.04 eV, and mostly by under 0.01, so a shift of under 0.1 eV means little. Searching 61 defects again, with three times the random moves, found a lower state at 7 of their 183 stable charges (4%).", "notes": ["With one k-point, atoms that should be alike beside a deep defect in silicon can differ in their places and shifts, and the most shifted of them is the one given. This host's narrow gap probably gives it the same error.", "For Be 1s, r²SCAN's initial-state shifts are rough, and so are its screening parts. The whole shifts aren't affected.", "This PAW file for As freezes the shallow 3d shell that holds the hole, which can put its shifts off, above all beside O or F. "], "lines": [{"line": "Be 1s", "atom": "Be1", "which": "the defect's own Be", "neighbours_in_r²SCAN": "3 As at 2.21 Å", "Bader_charge_in_r²SCAN_e": 1.55, "against": "the line of Be_Ga(-1) in the same crystal", "note": "With the hole in the reference the far atoms feel only part of the charge that they do of a hole in the perfect crystal (69% in PBEsol). So some charge may have fallen towards that hole, or another final state may lie close by, and this shift is less sure.", "shift_eV": {"r²SCAN": 1.13, "HSE06": 1.18, "PBEsol": 1.07}, "agreement_between_methods": "The three methods agree on the sign. They span 0.11 eV, or 10% of their mean size.", "alignment_and_images_included_in_r²SCAN_eV": 0.46, "reference_sites_in_r²SCAN": [{"neighbours": "4 As at 2.29 to 2.30 Å", "Bader_charge_e": 1.54}]}, {"line": "As 3d", "atom": "As3", "which": "the As whose bonds the defect changes most, or one of several such, which is on or near a site of its own, 2.2 Å from the nearest part of the defect", "neighbours_in_r²SCAN": "1 Be at 2.21 Å and 3 Ga at 2.45 to 2.47 Å", "Bader_charge_in_r²SCAN_e": -1.02, "against": "the line of As in the perfect crystal", "shift_eV": {"r²SCAN": 0.25, "HSE06": 0.26, "PBEsol": 0.25}, "agreement_between_methods": "The three methods agree on the sign. They span 0.01 eV, or 4% of their mean size.", "parts_in_r²SCAN_eV": {"initial_state": 0.17, "screening": 0.08}, "alignment_and_images_included_in_r²SCAN_eV": 0.26, "reference_sites_in_r²SCAN": [{"neighbours": "4 Ga at 2.45 Å", "Bader_charge_e": -0.67}]}, {"line": "Ga 2p", "atom": "Ga7", "which": "the Ga whose bonds the defect changes most, or one of several such, which is on or near a site of its own, 3.0 Å from the nearest part of the defect", "neighbours_in_r²SCAN": "3 As at 2.39 to 2.40 Å", "Bader_charge_in_r²SCAN_e": 0.61, "against": "the line of Ga in the perfect crystal", "shift_eV": {"r²SCAN": 0.92, "HSE06": 1.03, "PBEsol": 0.83}, "agreement_between_methods": "The three methods agree on the sign. They span 0.20 eV, or 22% of their mean size.", "parts_in_r²SCAN_eV": {"initial_state": 1.02, "screening": -0.1}, "alignment_and_images_included_in_r²SCAN_eV": 0.26, "reference_sites_in_r²SCAN": [{"neighbours": "4 As at 2.45 Å", "Bader_charge_e": 0.67}]}], "structure_in_r²SCAN": {"shape": "One Be lies 0.56 Å from a 4-fold site of Ga, with 3 As at 2.21 Å. A 4-fold site of As is empty, 3.02 Å from the Be.", "largest_force_eV_per_Å": 0.02, "triplet_above_the_closed_shell_at_this_structure_and_k_point_eV": 1.0, "nearest_and_most_shifted_atoms": {"columns": "atom, x, y and z (Å from the defect's middle), Bader charge (e), and initial-state shift (eV; As 3d, Be 1s and Ga 2p) from its own site in the perfect crystal, or for one of the defect's own atoms from its reference. The initial-state shifts of Ga are rough here, with the d shell frozen, which has moved them by up to 0.6 eV, or more than their size", "rows": ["Be1 0.871 -0.871 0.871 +1.55 +0.94", "As2 1.898 -1.898 -0.790 -1.02 +0.17", "As3 1.898 0.790 1.898 -1.02 +0.17", "As4 -0.790 -1.898 1.898 -1.02 +0.17", "Ga5 -2.591 -0.860 -2.591 +0.61 +1.07", "Ga6 0.860 2.592 -2.592 +0.61 +1.07", "Ga7 -2.592 2.592 0.860 +0.61 +1.07", "Ga8 3.373 -3.373 0.541 +0.67 +0.27", "Ga9 0.541 -3.373 3.373 +0.67 +0.27", "Ga10 3.373 -0.541 3.373 +0.67 +0.27", "Ga11 0.580 -3.390 -2.212 +0.68 +0.39", "Ga12 -2.212 -3.390 0.580 +0.68 +0.39", "Ga13 3.390 -0.580 -2.213 +0.68 +0.39", "Ga14 3.390 2.213 0.580 +0.68 +0.39", "Ga15 0.580 2.213 3.390 +0.68 +0.39", "Ga16 -2.213 -0.580 3.390 +0.68 +0.39", "As17 2.001 3.720 -0.821 -0.65 +0.57", "As18 2.001 0.820 -3.720 -0.65 +0.58", "As19 -3.733 0.909 -3.733 -0.66 +0.61", "As20 -0.909 3.734 -3.733 -0.66 +0.61", "As21 -3.733 3.734 -0.909 -0.66 +0.61"]}, "references": {"Be_Ga(-1)": "One Be lies on a 4-fold site of Ga, with 4 As at 2.29 to 2.30 Å."}, "primitive_cell_Å": ["2.8340 -2.8341 0.0000", "-2.8340 0.0000 -2.8340", "2.8340 2.8341 0.0000"], "supercell_matrix": [[3, 6, 3], [3, 0, 3], [3, 0, -3]], "nearest_image_Å": 17}, "run_times": ["r²SCAN relaxation in VASP, with core levels and a triplet's single point, 2 runs (215 to 216 atoms): 1,097 to 1,563 s each on 16 vCPUs (AMD EPYC, Intel Xeon).", "r²SCAN relaxation of the perfect cell in VASP, with core levels (216 atoms): 655 s on 16 vCPUs (AMD EPYC).", "r²SCAN single point in VASP, and its Bader charges in critic2, 3 runs (215 to 216 atoms): 976 to 1,088 s each on 16 vCPUs (AMD EPYC, Intel Xeon).", "r²SCAN single points without a core hole and with each, in VASP, from a semilocal warm-up, 5 runs (215 to 216 atoms): 730 to 1,591 s each on 16 vCPUs (AMD EPYC, Intel Xeon).", "HSE06 single point without a core hole, in VASP, from a semilocal warm-up, 5 runs (215 to 216 atoms): 1,514 to 2,547 s each on 16 vCPUs (AMD EPYC).", "HSE06 single point with a core hole, in VASP, from a semilocal warm-up, 6 runs (215 to 216 atoms): 1,613 to 2,286 s each on 16 vCPUs (AMD EPYC, Intel Xeon).", "PBEsol single points without a core hole and with each, in VASP, from a semilocal warm-up, 5 runs (215 to 216 atoms): 564 to 875 s each on 16 vCPUs (AMD EPYC).", "PBEsol single point without a core hole, in VASP, from a semilocal warm-up (216 atoms): 140 s on 16 vCPUs (Intel Xeon)."]}